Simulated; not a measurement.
{"formula": "Ba10Al3Ge7", "space_group": "P6_3/mcm", "property": "relaxed structure and formation energy", "method": {"name": "r²SCAN", "program": "dft", "known_error": "On alloys and other crystals with few anions or none in our tests, it missed measured formation enthalpies by 0.05 eV per atom and volumes by 1.5% on average. Its competing phases and elements may have used one too. Put on one zero, their energies agreed within 0.13 meV per atom in nine of ten, but about one magnetic run in fifty ended in another state."}, "notes": ["A learned potential took the relaxation's first steps, and DFT finished it. No distortion of lower symmetry was looked for, except any that an order of spins or orbitals brings, so the crystal may be unstable against one.", "The hull is built from a list of measured and predicted phases of these elements, in the same method. Most of those were relaxed by a learned potential and then loosely by DFT, which in a few left the potential's cell as it was.", "The states at the Fermi level are averaged over about 0.1 eV.", "A label such as Ba1 counts that element's sites, in the structure's order.", "The formation energy is relative to bcc Ba, fcc Al and diamond Ge.", "Our list of phases has no other structure of this formula, so none was compared."], "caution": "Some of these results are doubtful; see the notes after them.", "values": {"formation_energy_eV_per_atom": -0.634, "energy_above_hull_meV_per_atom": 0, "cohesive_energy_eV_per_atom": 3.55, "band_gap_eV": 0.0, "states_at_fermi_level_per_eV_per_atom": 0.25, "unenhanced_sommerfeld_coefficient_mJ_per_K2_per_mol_of_atoms": 0.6, "density_g_per_cm3": 4.72, "volume_Å3_per_atom": 34.51, "magnetic_order": "ferromagnetic", "kind_of_order_is_decided_in_this_method": false, "net_moment_μB_per_formula_unit": 0.79, "dimensions_of_bonding": 3, "is_polar": false, "nearest_neighbours_Å": {"Al–Ge": 2.5, "Ba–Ge": 3.4, "Ba–Al": 3.59}, "neighbours": {"Ba1": "3 Al at 3.62 Å, 6 Ge at 3.73 Å and 8 Ba (2 at 4.14 and 6 at 4.44 Å)", "Ba2": "6 Ge at 3.60 Å and 8 Ba (6 at 4.05 and 2 at 4.14 Å)", "Ba3": "5 Ge at 3.40 to 3.85 Å, 2 Al at 3.59 Å and 8 Ba at 4.05 to 4.44 Å", "Al": "3 Ge (2 at 2.50 and 1 at 2.64 Å) and 6 Ba (4 at 3.59 and 2 at 3.62 Å)", "Ge1": "3 Al at 2.64 Å and 6 Ba at 3.55 Å", "Ge2": "1 Al at 2.50 Å and 8 Ba at 3.40 to 3.85 Å"}, "lowest_mixture_of_other_formulas": [{"formula": "Ba3Al2Ge2", "space_group": "Immm", "share_of_atoms": 0.525, "formation_energy_eV_per_atom": -0.586, "structure_is_from": "the Materials Project"}, {"formula": "BaGe", "space_group": "Cmcm", "share_of_atoms": 0.25, "formation_energy_eV_per_atom": -0.719, "structure_is_from": "the Materials Project"}, {"formula": "Ba2Ge", "space_group": "Pnma", "share_of_atoms": 0.225, "formation_energy_eV_per_atom": -0.64, "structure_is_from": "the Materials Project"}], "energy_above_that_mixture_meV_per_atom": -3}, "measured": ["Measured at an unlisted temperature: a = 9.749 Å and c = 16.470 Å (Zeitschrift für Naturforschung B 32, 619, 1977; COD 7221394). The relaxed volume is 1.8% larger. In the measured cell, the relaxed fractional coordinates put every atom within 0.08 Å of its measured place.", "Measured: density 4.77 g/cm³ (direct density measurement).", "Measured: volume 33.89 Å³/atom (diffraction)."], "structure": {"cell": {"a": 9.805, "c": 16.578}, "sites": [["Ba", "4c", "1/3", "2/3", 0.25], ["Ba", "4d", "1/3", "2/3", 0], ["Ba", "12k", 0.259, 0, 0.1005], ["Al", "6g", 0.7309, 0, 0.25], ["Ge", "2a", 0, 0, 0.25], ["Ge", "12k", 0.3924, 0, 0.6182]], "relaxed_in": "r²SCAN", "before_relaxation": {"source": "a measured one from the Crystallography Open Database", "space_group": "P6_3/mcm", "cell": {"a": 9.749, "c": 16.47}, "sites": [["Ba", "4c", "1/3", "2/3", 0.25], ["Ba", "4d", "1/3", "2/3", 0], ["Ba", "12k", 0.2522, 0, 0.0982], ["Al", "6g", 0.727, 0, 0.25], ["Ge", "2a", 0, 0, 0.25], ["Ge", "12k", 0.3955, 0, 0.6168]]}}, "notes_on_the_results": {"notes": ["The relaxed crystal is itself among the listed phases, one from the Materials Project, and the Materials Project or the COD lists a sample in its space group.", "The magnetic order is undecided, since a rougher run with opposed spins, which are slight within the atomic spheres, ended near or below parallel spins and wasn't followed up. DFT often gives a metal weak moments that the real one lacks, so this one's may not be real."]}, "run_times": {"relaxation_and_ground_state": ["The learned potential PET-MAD, first guess at the structure, which DFT may not use (40 atoms): 15 s on 4 vCPUs (AMD EPYC).", "r²SCAN single point, 13 runs: from 18 s (40 atoms, 48 k-points, light settings) to 2.4 min (40 atoms, 48 k-points, spin-polarised, light settings) on 16 vCPUs (AMD EPYC), summing to 13 min.", "r²SCAN relaxation, 2 runs (40 atoms, 48 k-points, 5 steps): 26 s and 67 s (spin-polarised) on 16 vCPUs (AMD EPYC).", "r²SCAN single point with band energies (40 atoms, 75 k-points, bands at 39 k-points, spin-polarised): 1.9 min on 16 vCPUs (AMD EPYC).", "Together these used 4.3 vCPU-hours."]}}